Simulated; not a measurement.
{"formula": "Sr3MgRh3", "space_group": "Cmcm", "property": "surface energy and work function", "of": {"face": "(1 0 0)", "termination": "Sr3MgRh3, with Sr3MgRh3 at 2.21 Å beneath it as cut"}, "method": {"name": "r²SCAN on a slab", "program": "dft", "known_error": "In our r²SCAN tests, work functions were 0.2 eV too low on average and up to 0.7 (37 faces of 16 crystals), and five elements' mean surface energies within 21% of measurement; compounds' are untested."}, "notes": ["The surface stress is rough: in our test on one face of a metal, it went from 0.8 to 1.9 N/m with the mesh and the thickness.", "The cut breaks 17.9 Sr–Rh (3.04 to 3.25 Å), 7.7 Sr–Sr (3.84 Å), 5.1 Mg–Rh (2.66 Å) and 5.1 Sr–Mg (3.61 Å) bonds per nm², for the two new faces together.", "The slab is bare and stoichiometric. A learned potential (PET-OMat) chose its cut and starting positions, from which r²SCAN relaxed it. A reconstruction may have been missed, and no other thickness was tried."], "structure": {"cell": {"a": 4.423, "b": 11.119, "c": 14.041}, "sites": [["Sr", "4c", 0, 0.0021, 0.25], ["Sr", "8f", 0, 0.2831, 0.1085], ["Mg", "4a", 0, 0, 0], ["Rh", "4c", 0, 0.6892, 0.25], ["Rh", "8f", 0, 0.4293, 0.5895]], "relaxed_in": "r²SCAN", "starting_structure": "a calculated one from the Alexandria database", "slab": {"atoms": 70, "thickness_A": 11.1, "surface_cell": {"a": 11.12, "b": 14.04, "gamma": 90.0}}}, "values": {"surface_energy_J_per_m2": 1.01, "work_function_eV": 3.08, "tensile_surface_stress_averaged_over_directions_N_per_m": 1.0, "outer_atoms_move_out_from_slab_middle_A": {"Sr": {"least": 0.06, "greatest": 0.19}, "Mg": -0.13, "Rh": {"least": -0.16, "greatest": 0.01}}}, "ground_state": {"method": "r²SCAN", "program": "dft", "energy_above_hull_meV_per_atom": 0, "magnetic_order": "none"}, "run_times": {"this_property": ["The learned potential PET-OMat, first guess at the structure, which DFT may not use (14 atoms): 12 s on 4 vCPUs (AMD EPYC).", "The learned potential PET-OMat, screening and relaxations of candidate slabs, 3 runs (at most 112 atoms): from 37 s (1 face) to 9.1 min (14 faces) on 16 vCPUs, summing to 10 min.", "r²SCAN relaxation in a fixed cell, 4 runs (cell with vacuum): from 43 s (28 atoms, 27 k-points, 5 steps) to 2.7 min (70 atoms, 12 k-points, 8 steps) on 16 vCPUs (Intel Xeon), summing to 5.3 min.", "r²SCAN single point, 8 runs: from 34 s (14 atoms, 845 k-points) to 2.8 min (70 atoms, 20 k-points, cell with vacuum) on 16 vCPUs (Intel Xeon), summing to 9.3 min.", "Together these used 6.7 vCPU-hours.", "These runs were for 4 cuts of its faces together."]}}